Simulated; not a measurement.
{"formula": "Zn2MoO4(TeO3)", "space_group": "P2_1", "property": "point defect", "of": {"defect": "Co on Zn's site", "site": ["Zn", "2a", 0.0233, 0, 0.2616]}, "method": {"name": "r²SCAN supercell at one k-point, searched from several starting structures in PBEsol, relaxed in VASP, given its energies by single points in our DFT code, corrected for its size, and set against HSE06's band edges", "program": "VASP 6.6.1 for the supercells' structures, with our DFT code for their energies, our DFT code for the band edges and the permittivity, and pydefect 0.10.1 for the correction", "known_error": "Twenty-nine levels of Ti to Cu, nearly all in tetrahedral semiconductors, were 0.2 eV from measured ones on average, but both in gaps of over 3.5 eV were 0.8 too high; formation energies were 0.5 eV off for Schottky and Frenkel pairs, nearly all in halides, and a like calculation of neutral oxygen vacancies was 0.8 eV off. All those tests but the oxygen vacancies' had VASP's energies for the supercells, and not our DFT code's. The cells weren't relaxed again in our DFT code, which would usually change the energies only slightly. A capture's relaxation and emission peak are more sensitive to that."}, "notes": ["The remaining notes are on the crystal's structure and ground state.", "In a wide-gap oxide of Ti, V, Nb, Ta, Mo or W, the gap in r²SCAN is typically 0 to 15% below the measured edge of absorption, by our tests."], "values": {"host_band_gap_eV": 4.8, "stable_charges": [2, 1, 0, -1], "transition_levels": [{"charges": "+2/+1", "above_valence_band_eV": 0.71, "below_conduction_band_eV": 4.09}, {"charges": "+1/0", "above_valence_band_eV": 1.78, "below_conduction_band_eV": 3.02}, {"charges": "0/-1", "above_valence_band_eV": 4.19, "below_conduction_band_eV": 0.61}], "formation_energy_with_fermi_level_at_valence_band_top_eV": {"+3": -1.85, "+2": -2.37, "+1": -1.65, "0": 0.13, "-1": 4.32}, "formation_energy_with_fermi_level_in_mid_gap_eV": 0.13, "growth_for_these_energies": {"favours_the_defect": "most", "chemical_potentials_from_elements_at_0_K_eV": {"Co": -1.09, "Zn": -1.96}, "in_equilibrium_with": ["elemental Te", "solid ZnMoO₄ from the Materials Project", "solid ZnCo₂O₄ from the Materials Project", "solid MoTe₂O₇ from the Materials Project"]}, "unpaired_electrons": {"+2": null, "+1": null, "0": 3, "-1": 2}, "capture_of_a_carrier": {"charge_before": 1, "captures": "electron", "zero_phonon_line_eV": 3.02, "relaxation_energy_eV": 0.69, "mean_phonon_energy_meV": 72, "huang_rhys_factor": 9.7, "classical_barrier_to_nonradiative_capture_eV": 1.95, "emission_peak_if_radiative_eV": 2.32, "emission_width_at_300_K_eV": 0.56}}, "structure": {"cell": {"a": 5.163, "b": 8.43, "c": 7.267, "beta": 99.53}, "sites": [["Zn", "2a", 0.0233, 0, 0.2616], ["Zn", "2a", 0.4476, 0.176, 0.9859], ["Mo", "2a", 0.4227, 0.67, 0.4832], ["Te", "2a", 0.0141, 0.8886, 0.8574], ["O", "2a", 0.1882, 0.346, 0.954], ["O", "2a", 0.2057, 0.6972, 0.8689], ["O", "2a", 0.2212, 0.5204, 0.5522], ["O", "2a", 0.2454, 0.8484, 0.4473], ["O", "2a", 0.2522, 0.9891, 0.0487], ["O", "2a", 0.2872, 0.1935, 0.3453], ["O", "2a", 0.4966, 0.1096, 0.7337]], "relaxed_in": "r²SCAN", "starting_structure": "a measured one from the Crystallography Open Database"}, "ground_state": {"method": "r²SCAN", "program": "our DFT code", "energy_above_hull_meV_per_atom": 0, "magnetic_order": "none"}, "notes_on_the_results": {"notes": ["Charges from +3 to −1 were calculated, in a supercell of 66 atoms whose images lie 9.6 Å apart. There, at one mean-value k-point, away from Γ, VASP relaxed 27 defect structures with PBEsol, and then, with r²SCAN, the best at each charge that the defect held. A relaxation stops, often at its first step in the second functional, once it is predicted to gain under 4 meV more in the first or 8 meV in the second, and that gain is counted. One that runs out of steps may have up to 50 meV left. The size correction (after Kumagai and Oba) uses a static permittivity of 9.0 to 11.9 by axis. Of two sites it is on the one that is lowest at a charge of +1, by 0.96 eV in PBEsol. Its other charges were started only there, and on another site its levels may differ.", "Aligned by the mean electrostatic potential, HSE06's valence-band top lies 0.64 eV below r²SCAN's, and its conduction-band bottom 0.35 eV above r²SCAN's, whose gap is 3.81 eV with the supercell's settings. These values leave out spin–orbit coupling, which hardly changes the ground state's gap. Unless it is said below, a deep level stays put while those edges move, so its depth changes by that edge's shift.", "The formation energies and levels are from single points in our DFT code with r²SCAN, at the same k-point, on the structures that VASP relaxed: the perfect cell's and the defect's at charges of +3, +2, +1, 0 and −1. The elements' energies are our DFT code's too, as the chemical potentials are. The structures, the spins, the orbitals that decide which states count and the relaxation that follows a capture are VASP's. So are r²SCAN's own gap and band edges above, and the energy by which the perfect crystal traps a carrier, which therefore compares only roughly with the energies here.", "At a charge of +1, with four unpaired electrons and 78% of the atoms' spin on one Co, it has 6 O at 1.92 to 2.16 Å, where Zn had 6 O at 2.01 to 2.18 Å. At a charge of 0, with three unpaired electrons and 91% of the atoms' spin on one Co, it has 6 O at 2.00 to 2.24 Å, where Zn had 6 O at 2.01 to 2.18 Å. At a charge of +2, with one unpaired electron and 70% of the atoms' spin on one Co, it has 6 O at 1.82 to 2.02 Å, where Zn had 6 O at 2.01 to 2.18 Å, and lies 0.3 Å off the site. At a charge of −1, with two unpaired electrons and 83% of the atoms' spin on one Co, it has 6 O at 1.92 to 2.32 Å, where Zn had 6 O at 2.01 to 2.18 Å.", "At a charge of +1 the defect can capture an electron from the conduction-band bottom, which frees 3.02 eV. The atoms then move, by 2.3 amu^½ Å in mass-weighted distance, and give 0.69 eV to phonons, so the emission peaks at 2.32 eV. Of that relaxation, 0.31 eV is the correction for the cell's size, mostly for the ions' polarisation beyond it. The motion and its forces are only those within the cell. By the forces that set off that motion, the phonons' mean energy is 72 meV, and so the Huang–Rhys factor is 9.7. That makes the band 0.53 eV wide at half its height in the cold, and 0.56 eV at 300 K. The two states' parabolas cross 1.9 eV up, which is the classical barrier to capture without light. Any error in HSE06's gap passes into these energies. Stiff modes rule the phonons' mean energy, so the Huang–Rhys factor is a lower bound. This isn't the light of a transition within Co's own d or f shells, which wasn't calculated. The electron is taken from its band's edge, though by this method it first traps itself in this crystal, by 0.65 eV, which would lower the zero-phonon line by as much. In our tests in GaN, this method's emission peaks were 0.15 to 0.9 eV too low.", "Where Co has a partly filled d or f shell, its levels are less sure, since r²SCAN misplaces such a shell. The spin isn't settled, since with three unpaired electrons the charge of +2 lies only about 0.14 eV higher than with one; and with no unpaired electrons the charge of +1 lies only about 0.07 eV higher than with four.", "O₂ is taken as no richer than at 1000 K and 1 bar, and all else is at 0 K. With the Fermi level less than 1.65 eV above the valence-band top, or less than 0.48 eV below the conduction-band bottom, its energy is below zero, so it would form until it had pushed the Fermi level back.", "At a charge of +3, where it isn't stable, the last carriers may be the band's own, which only so small a cell holds near the defect. By this method, the last hole at a charge of +2 is bound hardly more deeply, if at all, than one that traps itself in the perfect crystal, which gains 0.62 eV with its self-interaction avoided. So it may belong or pass to the host, and that charge may not be stable. By this method, the last electron at a charge of −1 is bound hardly more deeply, if at all, than one that traps itself in the perfect crystal, which gains 0.65 eV with its self-interaction avoided. So it may belong or pass to the host, and that charge may not be stable. Only the nearest neighbours are listed, so longer bonds may be left out. In such a compound of Mo, HSE06's gap may be too wide as well as too narrow, and the levels' depths err with it. The edges' error also passes into the formation energies of charged states, and of those with a shallow or localised carrier."]}, "run_times": {"this_property": ["Our DFT code, r²SCAN single point (22 atoms, 36 k-points): 15 s on 4 vCPUs (AMD EPYC).", "Our DFT code, HSE06 single point with band energies (22 atoms, 20 k-points, bands at 1 k-point): 78 s on 16 vCPUs (AMD EPYC).", "Our DFT code, r²SCAN single point with band energies (22 atoms, 72 k-points, bands at 4 k-points): 12 s on 16 vCPUs (AMD EPYC).", "Our DFT code, r²SCAN DFPT Γ-point phonons, permittivity and Born charges with their ground state (22 atoms, 36 k-points, further k-points of its own for the field's response): 92 s on 16 vCPUs (AMD EPYC).", "pydefect, finite-size charge corrections, 33 runs: 2 to 4 s each on 4 vCPUs, summing to 73 s.", "Our DFT code, r²SCAN single point, 6 runs (66 atoms, 1 k-point): from 53 s to 4.3 min (spin-polarised) on 4 vCPUs (Intel Xeon), summing to 14 min.", "Its runs, timed or not, include those on the perfect crystal, and any on an element, but not those behind its hull of competing phases."]}}